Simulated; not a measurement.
{"formula": "Rb2SrGeCl6", "space_group": "P2_1/c", "property": "relaxed structure and formation energy", "method": {"name": "r²SCAN+rVV10", "program": "dft"}, "notes": ["A learned potential took the relaxation's first steps, and DFT finished it. No distortion of lower symmetry was looked for, except any that an order of spins or orbitals brings, so the crystal may be unstable against one.", "The hull is built from a list of measured and predicted phases of these elements, in the same method. Most of those were relaxed by a learned potential and then loosely by DFT, which in a few left the potential's cell as it was.", "A label such as Cl1 counts that element's sites, in the structure's order.", "Our list of phases has no other structure of this formula, so none was compared.", "The gap of a halide in r²SCAN+rVV10 is typically 25 to 35% too narrow, by our tests."], "values": {"formation_energy_eV_per_atom": -2.073, "energy_above_hull_meV_per_atom": 56, "cohesive_energy_eV_per_atom": 3.63, "band_gap_eV": 4.14, "gap_is_direct": false, "least_direct_gap_eV": 4.19, "density_g_per_cm3": 2.99, "volume_Å3_per_atom": 30.24, "magnetic_order": "none", "dimensions_of_bonding": 3, "is_polar": false, "nearest_neighbours_Å": {"Ge–Cl": 2.65, "Sr–Cl": 2.84, "Rb–Cl": 3.26}, "neighbours": {"Rb": "8 Cl at 3.26 to 3.69 Å [1 more Cl at 4.20 Å]", "Sr": "6 Cl (2 at 2.84 and 4 at 2.86 Å) [SrCl₆ octahedron]", "Ge": "6 Cl (2 at 2.65, 2 at 2.66 and 2 at 2.67 Å) [GeCl₆ octahedron]", "Cl1": "1 Ge at 2.65 Å, 1 Sr at 2.84 Å and 2 Rb at 3.27 and 3.29 Å", "Cl2": "1 Ge at 2.66 Å, 1 Sr at 2.86 Å and 3 Rb (1 at 3.26, 1 at 3.52 and 1 at 3.69 Å)", "Cl3": "1 Ge at 2.67 Å, 1 Sr at 2.86 Å and 3 Rb (1 at 3.28, 1 at 3.52 and 1 at 3.64 Å)"}, "lowest_mixture_of_other_formulas": [{"formula": "RbGeCl3", "space_group": "P2_1/m", "share_of_atoms": 0.5, "formation_energy_eV_per_atom": -1.565, "structure_is_from": "the Materials Project"}, {"formula": "RbSr2Cl5", "space_group": "P2_1/c", "share_of_atoms": 0.4, "formation_energy_eV_per_atom": -2.795, "structure_is_from": "the Materials Project"}, {"formula": "RbCl", "space_group": "Pm-3m", "share_of_atoms": 0.1, "formation_energy_eV_per_atom": -2.282, "structure_is_from": "the Materials Project"}], "energy_above_that_mixture_meV_per_atom": 56}, "structure": {"cell": {"a": 7.348, "b": 7.714, "c": 12.904, "beta": 124.21}, "sites": [["Rb", "4e", 0.2731, 0.0687, 0.7512], ["Sr", "2a", 0, 0, 0], ["Ge", "2d", 0.5, 0, 0.5], ["Cl", "4e", 0.173, 0.0176, 0.2598], ["Cl", "4e", 0.247, 0.6902, 0.0434], ["Cl", "4e", 0.3601, 0.208, 0.0451]], "relaxed_in": "r²SCAN+rVV10", "before_relaxation": {"source": "a calculated one from the Alexandria database", "space_group": "P2_1/c", "cell": {"a": 7.572, "b": 7.816, "c": 13.184, "beta": 124.61}, "sites": [["Rb", "4e", 0.2682, 0.0579, 0.7512], ["Sr", "2a", 0, 0, 0], ["Ge", "2d", 0.5, 0, 0.5], ["Cl", "4e", 0.1754, 0.0217, 0.2596], ["Cl", "4e", 0.2567, 0.6983, 0.0431], ["Cl", "4e", 0.35, 0.215, 0.0448]]}}, "notes_on_the_results": {"notes": ["Through its 6 Cl, Sr shares corners with 6 Ge. Through its 6 Cl, Ge shares corners with 6 Sr. That count leaves out Rb.", "The formation energy is relative to bcc Rb, fcc Sr (ferromagnetic in r²SCAN+rVV10, unlike the real metal; the moments lower that metal by about 8 meV per Sr atom), diamond Ge and Cl₂ molecules.", "The RbCl in the mixture lies 5 meV per atom below its usual form, which is in space group Fm-3m (COD 9009736).", "No moments survive from a start with parallel spins.", "The band gap is indirect, from the zone-boundary point k = (0, 0.5, 0.5) to the zone-boundary point k = (0.5, 0, 0). The least direct gap lies at the zone-boundary point k = (0.5, 0, 0). Here k is in the reciprocal axes of the conventional cell."], "on_the_method": {"known_error": "On compounds with a large volume per atom in our tests, it missed measured formation enthalpies by 0.06 eV per atom and volumes by 1.7% on average. Its competing phases and elements may have used any of our builds. Put on one zero, their energies agreed within 0.13 meV per atom in nine of ten, but about one magnetic run in fifty ended in another state."}}, "run_times": {"relaxation_and_ground_state": ["The learned potential PET-MAD, first guess at the structure, which DFT may not use (20 atoms): 14 s on 4 vCPUs (AMD EPYC).", "r²SCAN+rVV10 single point, 2 runs (20 atoms): 8 s (18 k-points, spin-polarised) and 13 s (72 k-points) on 16 vCPUs.", "r²SCAN+rVV10 relaxation (20 atoms, 18 k-points, 6 steps): 18 s on 16 vCPUs (Intel Xeon).", "r²SCAN+rVV10 single point with band energies, 2 runs (20 atoms, 18 k-points): 12 s (bands at 55 k-points) and 21 s (bands at 47 k-points) on 16 vCPUs (Intel Xeon).", "Together these used 20 vCPU-minutes."]}}